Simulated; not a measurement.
{"material": "amorphous Si₇₆Al₂₄ oxynitride with 57% N", "nominal_atomic_percent": {"Al": 9.74, "N": 33.86, "O": 25.54, "Si": 30.86}, "how_its_cells_were_made": "The learned potential PET-MAD-S 1.6 cooled 6 melts of about 100 atoms (starting temperature 3900 to 4200 K) at 86 to 93 K/ps, with its pressure corrected to DFT's, to 45% of their starting temperature, and then to 300 K in a few ps. VASP, in r²SCAN+rVV10 without spin, then relaxed each glass's atoms and volume at 0 K. Springs kept the hot anions from pairing. So fast a quench leaves more disorder than a real glass has, and the composition may really crystallise or unmix.", "cell": "Number 2 of 6. One cell's values scatter about the glass's.", "atoms_in_the_cell": {"Al": 10, "N": 34, "O": 26, "Si": 31}, "structure": {"method": "A learned potential's quench, last relaxed in r²SCAN+rVV10 by our DFT code.", "cubic_cell_side_angstrom": 10.549, "positions_angstrom": {"Al": [[2.35, 1.2, 7.51], [5.5, 1.03, 7.88], [8.11, 5.03, 3.05], [1.59, 2.54, 10.46], [6.44, 7.59, 1.12], [3.86, 8.56, 2.14], [5.48, 10.3, 0.28], [3.82, 2.38, 9.66], [0.32, 9.49, 1.55], [5.38, 6.32, 3.34]], "N": [[5.46, 8.53, 10.45], [8.21, 4.12, 1.28], [4.26, 6.11, 9.53], [6.48, 0.17, 4.33], [5.63, 8.14, 2.82], [8.39, 6.73, 2.1], [10.09, 8.02, 7.86], [6.82, 10.22, 1.58], [1.47, 6.36, 9.2], [10.34, 2.37, 10.53], [5.71, 9.75, 7.72], [10.08, 5.39, 7.09], [3.16, 2.12, 1.09], [9.05, 6.93, 5.1], [3.41, 10.53, 6.52], [7.44, 7.17, 7.61], [9.27, 6.02, 9.65], [2.68, 3.85, 9.85], [6.93, 6.18, 10.38], [5.39, 3.7, 0.23], [5.84, 2.26, 2.19], [0.28, 8.66, 10.41], [3.82, 6.17, 4.27], [1.26, 10.37, 4.77], [9.51, 4.58, 4.09], [8.1, 9.32, 6.49], [3.8, 1.0, 3.69], [8.21, 9.09, 3.73], [0.18, 8.28, 3.02], [6.56, 5.13, 3.93], [7.77, 1.67, 10.5], [3.06, 8.86, 3.9], [7.93, 4.11, 6.07], [2.89, 7.82, 0.68]], "O": [[0.63, 2.37, 4.26], [0.31, 3.65, 2.04], [9.11, 2.61, 8.16], [4.0, 2.44, 7.62], [2.98, 4.97, 7.42], [1.6, 7.58, 5.39], [5.36, 4.56, 6.45], [2.3, 1.34, 9.24], [1.61, 0.06, 1.97], [5.82, 2.67, 4.86], [8.77, 1.83, 2.32], [4.2, 7.92, 6.26], [7.25, 4.43, 8.6], [9.25, 0.79, 5.16], [4.09, 10.2, 1.44], [1.56, 4.86, 3.88], [9.42, 10.25, 1.11], [8.04, 9.15, 9.28], [3.4, 8.64, 8.64], [5.05, 1.05, 9.63], [6.73, 2.08, 7.45], [3.27, 3.56, 5.28], [0.91, 1.59, 6.69], [3.85, 4.11, 2.74], [9.87, 0.23, 8.92], [5.24, 6.09, 1.55]], "Si": [[6.87, 2.9, 0.86], [6.67, 9.48, 3.11], [3.21, 7.49, 5.06], [0.29, 1.14, 5.27], [6.44, 4.14, 5.27], [3.93, 3.89, 6.71], [10.46, 6.36, 8.36], [5.55, 1.51, 3.79], [8.85, 7.75, 6.61], [9.27, 1.66, 9.44], [2.8, 5.26, 9.03], [8.18, 0.61, 1.32], [8.05, 10.22, 5.05], [0.36, 3.83, 3.66], [3.12, 4.66, 4.08], [1.25, 8.74, 4.23], [3.01, 10.48, 4.81], [9.72, 9.16, 9.13], [9.16, 7.69, 3.49], [9.25, 5.22, 5.67], [1.52, 7.6, 10.33], [4.18, 9.18, 7.29], [7.71, 5.99, 8.8], [4.42, 3.11, 1.64], [4.08, 7.81, 9.9], [7.15, 8.89, 7.89], [3.05, 0.75, 2.08], [8.47, 5.81, 0.59], [5.37, 5.42, 0.05], [7.78, 3.3, 7.54], [9.58, 2.93, 1.37]]}}, "density": {"method": "The volume that VASP's r²SCAN+rVV10 gave after the learned potential's quench.", "known_error": "It was 4% from the measured density (root mean square) in 45 oxide glasses and dense films.", "g_per_cm3": 2.88}, "thermal_conductivity": {"method": "Calculated by the harmonic theory of Allen and Feldman, in r²SCAN+rVV10 without spin, by our plane-wave PAW DFT code. That relaxed the cell's atoms again at its volume, to 0.003 eV/Å, and found its force constants by perturbation theory, at 500 eV and Γ. They were interpolated to 4×4×4 wavevectors, with the long-ranged forces of the Born charges. A mode's diffusivity sums its couplings to the others by the heat flux, and we gave that sum's delta function a Gaussian's standard deviation of 1.7 meV, which is four spacings of the lower half of the modes. The modes have Bose–Einstein statistics, and the structure is frozen at every temperature. Anharmonicity, the long free paths of sound waves, any electrons' heat and a film's interfaces are left out.", "known_error": "It usually reads low, and it failed its check on films. For about 55 bulk oxide glasses at room temperature, it gave a median 0.8 of the measured value, and 0.65 to 1.1 for eight in ten. About a quarter of those were measured as diffusivities, which we multiplied by our own heat capacities. For 19 oxide and nitride films the median was 0.8 too, but that range was 0.5 to 1.6, and it predicted the changes between one laboratory's films no better than assuming none. In–Zn and In–Ga–Zn oxides read 0.45 to 0.75, and no oxide of Hf or Zr could be checked. Other temperatures are nearly unchecked, and the cold values can be much lower still, as Si₃N₄'s was at 100 K.", "cautions": ["Some of these results are doubtful; see the notes after them."], "at_300_k_w_per_m_k": 1.26, "along_x_y_and_z_at_300_k_w_per_m_k": [1.24, 1.31, 1.22], "by_temperature_w_per_m_k": {"100 K": 0.491, "150 K": 0.77, "200 K": 0.981, "250 K": 1.14, "300 K": 1.26, "400 K": 1.41, "500 K": 1.51, "600 K": 1.57}, "notes_on_the_results": {"cautions": ["In this cell, halving or doubling the Gaussian changes the value at 100 K by 12%."]}}, "dielectric_response": {"method": "Perturbation theory in r²SCAN+rVV10 by our DFT code, on a shifted 2×2×2 mesh, with the ions' part from the harmonic modes at Γ. One soft mode can dominate that part in a cell.", "known_error": "These weren't themselves checked against measurements. In 356 oxide cells both constants were a median 2% above those of a method in VASP, whose static constant erred by about 25% against measured oxides. That one was 1.6 to 1.8 times too high for five of nine films with much La or Zr, and only 0.4 to 0.6 of the four highest measured constants, those of Nb₂O₅, SrTa₂O₆, LaLuO₃ and a bismuth borate.", "electronic_dielectric_constant": 3.36, "static_dielectric_constant": 7.37, "mean_born_charges_e": {"Al": 2.79, "N": -2.28, "O": -1.9, "Si": 3.2}}, "run_times": ["r²SCAN+rVV10 relaxation, perturbation theory with a field and Allen–Feldman sums in our DFT code (101 atoms): 401 s on 16 vCPUs (AMD EPYC)."]}